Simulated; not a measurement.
{"formula": "Tl3Ge2Cl7", "space_group": "I4/mmm", "property": "band gap", "method": {"name": "HSE06, without phonons or spin–orbit coupling, but for the values that name the coupling", "program": "dft", "known_error": "In our tests on 150 semiconductors to which it gave 1 to 4 eV, HSE06 missed the measured gap by 0.3 eV on average, and was up to about 1 eV too narrow in ionic ones."}, "notes": ["The change that spin–orbit coupling makes to the gap is from HSE06 made self-consistent with it.", "If this is a halide perovskite, its gap with the coupling is far too narrow: in our tests by 0.5 eV with germanium, and in static cubic cells by 1.1 to 2.1 with tin and 1.5 with lead.", "Coordinates of k are in the reciprocal axes of the conventional cell."], "structure": {"cell": {"a": 5.144, "c": 25.9}, "sites": [["Tl", "2a", 0, 0, 0], ["Tl", "4e", 0, 0, 0.1814], ["Ge", "4e", 0, 0, 0.3984], ["Cl", "2b", 0, 0, 0.5], ["Cl", "4e", 0, 0, 0.2989], ["Cl", "8g", 0, 0.5, 0.0974]], "relaxed_in": "r²SCAN+rVV10", "starting_structure": "a calculated one from the Alexandria database"}, "values": {"band_gap_eV": 1.7, "gap_type": "direct", "valence_top_at": "zone-boundary point k = (0.5, 0.5, 0)", "conduction_bottom_at": "zone-boundary point k = (0.5, 0.5, 0)", "least_direct_gap_eV": 1.7, "band_gap_with_spin_orbit_eV": 1.62, "least_direct_gap_with_spin_orbit_eV": 1.62}, "ground_state": {"method": "r²SCAN+rVV10", "program": "dft", "energy_above_hull_meV_per_atom": 61, "band_gap_eV": 1.26, "band_gap_with_spin_orbit_eV": 1.19, "magnetic_order": "none"}, "notes_on_the_results": {"notes": ["The valence bands are as high at the zone-boundary point k = (0.5, 0.5, 0.5), to within 0.01 eV."]}, "run_times": {"this_property": ["HSE06 single point with band energies, 2 runs (12 atoms): 16 s (25 k-points, bands at 2 k-points) and 46 s (64 k-points, bands at 1 k-point) on 16 vCPUs (Intel Xeon).", "HSE06+SOC single point with band energies (12 atoms, 25 k-points, bands at 2 k-points): 73 s on 32 vCPUs (Intel Xeon).", "Together these used 55 vCPU-minutes."]}}